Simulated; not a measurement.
{"material": "amorphous Y₀.₆Ge₀.₄O₁.₇ on GaN", "family": "amorphous insulators on GaN and silicon carbide", "design": {"channel": "GaN", "host": "Y", "guest": "Ge", "share": 0.4, "nitrogen": 0}, "what": "one cell of amorphous Y₀.₆Ge₀.₄O₁.₇", "formula": "Y24Ge16O68", "method": "Quenched from the melt with the learned potential PET-MAD, which also gave the vibrations, and relaxed with its cell in r²SCAN (our DFT code). The gap with vibrations is from one snapshot, so its difference from the gap at rest is noisy. A gap is at Γ. It passes over one filled level for every 20 anions, and up to as many empty ones that are spread over fewer than ten atoms. The optical permittivity is from r²SCAN in VASP.", "check_against_measurements": {"summary": "Barriers for holes were compared with 18 photoemission values from three groups, mostly of simple oxides on GaN. A change of insulator within one group's values was 0.63 eV off, against 1.03 eV for predicting no change, but among the metal oxides alone it was hardly better than predicting no change. Barriers for electrons failed the same check (1.6 eV off, no better than no change), and oxynitrides, the interface's own dipole and the other properties are unchecked.", "properties": {"barrier for holes": {"bar": "missed, with an error in a change of 0.63 eV, where 0.5 was allowed and predicting no change gives 1.03", "least_change_taken_as_resolved": "0.65 eV"}}, "failed": {"barrier for electrons": "an error in a change of 1.63 eV, against a bar of 0.50 and 1.60 for predicting no change"}}, "known_limit": "Against 12 measured cases on GaN and SiC, ten of this method's conduction edges were within about 0.8 eV, as often high as low. MgO's was about 3 eV too low, and that of an oxide of Al and Ti 1.5 eV too high. So a change in the barrier for electrons between insulators was no better than predicting none.", "caveats": ["By our own rule, a cell is partly crystallised if its cations' strongest Bragg peak is over half a perfect crystal's. Glassy ones have 0.15 to 0.4 of it, and some lie between.", "The hybrid's gaps of these glasses can miss those of real films by about 2 eV either way. Silica's is 9.9 eV against a measured 8.9 (Afanas'ev and Stesmans, 2000), and MgO's barriers on GaN are 2.3 eV for holes and 0.1 for electrons, against a measured 1.2 and 2.8 (Supardan and colleagues, 2019)."], "quench_ps": 13.8, "partly_crystallised": false, "density_g_cm3": 4.881, "optical_permittivity_zz": 3.455, "gap_ev": {"r2scan": 4.081, "hse06": 5.148, "dielectric_dependent_pbe0": 6.265, "dielectric_dependent_pbe0_with_vibrations": 6.119}, "cations": {"Ge": {"anions_around": 4.188, "median_bond_angstrom": 1.76}, "Y": {"anions_around": 6.917, "median_bond_angstrom": 2.318}}, "largest_force_left_ev_angstrom": 0.041, "structure_from_learned_potential": {"lattice_angstrom": [[11.431, 0.0, 0.0], [0.0, 11.431, 0.0], [0.0, 0.0, 11.431]], "sites_fractional": [["Y", 0.1622, 0.5042, 0.7391], ["O", 0.5395, 0.9735, 0.3589], ["O", 0.7941, 0.2528, 0.0104], ["Y", 0.1695, 0.5068, 0.0926], ["Ge", 0.9511, 0.6145, 0.932], ["Y", 0.1353, 0.2441, 0.9127], ["O", 0.6766, 0.6096, 0.5807], ["Y", 0.5637, 0.7257, 0.6861], ["Ge", 0.3998, 0.0702, 0.9733], ["O", 0.5604, 0.6776, 0.3769], ["Ge", 0.0412, 0.1129, 0.6512], ["O", 0.0097, 0.0104, 0.5393], ["O", 0.6161, 0.5462, 0.8284], ["Ge", 0.3932, 0.6606, 0.1336], ["Ge", 0.3773, 0.9594, 0.6094], ["Ge", 0.9316, 0.2362, 0.0708], ["Y", 0.5525, 0.8758, 0.0391], ["O", 0.2474, 0.4537, 0.5543], ["Y", 0.1395, 0.9929, 0.1078], ["O", 0.1466, 0.1384, 0.2386], ["O", 0.0022, 0.858, 0.1865], ["O", 0.4554, 0.5743, 0.645], ["O", 0.4367, 0.1461, 0.8494], ["Y", 0.7343, 0.4372, 0.9481], ["O", 0.9067, 0.241, 0.2232], ["O", 0.9152, 0.2033, 0.6386], ["Ge", 0.3735, 0.543, 0.5236], ["O", 0.7114, 0.4916, 0.3885], ["O", 0.0746, 0.758, 0.4236], ["O", 0.127, 0.8979, 0.9341], ["O", 0.0286, 0.3525, 0.0421], ["O", 0.701, 0.9052, 0.1743], ["O", 0.2853, 0.9119, 0.7196], ["O", 0.114, 0.6358, 0.235], ["Y", 0.4149, 0.8192, 0.377], ["O", 0.3714, 0.9214, 0.9787], ["O", 0.7499, 0.7966, 0.7186], ["O", 0.8709, 0.5773, 0.0598], ["O", 0.2819, 0.9336, 0.4874], ["Ge", 0.0049, 0.9096, 0.8432], ["O", 0.9444, 0.4564, 0.3178], ["O", 0.8369, 0.4339, 0.6065], ["O", 0.7121, 0.7943, 0.9697], ["Y", 0.2771, 0.7826, 0.8763], ["Y", 0.1656, 0.0829, 0.417], ["O", 0.7382, 0.049, 0.6112], ["O", 0.2699, 0.3541, 0.0337], ["Y", 0.8125, 0.1666, 0.4676], ["O", 0.0115, 0.2335, 0.4287], ["Ge", 0.7412, 0.8836, 0.8474], ["O", 0.4492, 0.7909, 0.1878], ["O", 0.0957, 0.568, 0.9208], ["Ge", 0.8081, 0.501, 0.2591], ["O", 0.5697, 0.3511, 0.9903], ["O", 0.3223, 0.198, 0.4049], ["Y", 0.1577, 0.7923, 0.5979], ["O", 0.8214, 0.7337, 0.48], ["O", 0.6183, 0.9746, 0.8449], ["O", 0.3642, 0.529, 0.8788], ["O", 0.2708, 0.1279, 0.0354], ["O", 0.2235, 0.8817, 0.2616], ["O", 0.1534, 0.3869, 0.2725], ["Ge", 0.1049, 0.7842, 0.2756], ["O", 0.048, 0.5912, 0.5947], ["O", 0.0143, 0.3529, 0.7874], ["O", 0.2485, 0.3276, 0.777], ["O", 0.489, 0.2899, 0.2441], ["O", 0.7104, 0.4258, 0.1681], ["Y", 0.841, 0.774, 0.1165], ["Y", 0.5129, 0.1683, 0.405], ["Y", 0.6233, 0.4229, 0.6115], ["Y", 0.5352, 0.4744, 0.2792], ["O", 0.8646, 0.9722, 0.8654], ["O", 0.5193, 0.0739, 0.0739], ["Ge", 0.8815, 0.3358, 0.7152], ["Y", 0.1151, 0.556, 0.4177], ["O", 0.493, 0.3147, 0.7021], ["Ge", 0.7038, 0.6496, 0.425], ["O", 0.0615, 0.0647, 0.7936], ["Ge", 0.0207, 0.3111, 0.3005], ["O", 0.2263, 0.6806, 0.7269], ["O", 0.5252, 0.6117, 0.0589], ["O", 0.7849, 0.6547, 0.265], ["Ge", 0.6835, 0.9853, 0.3019], ["Y", 0.8456, 0.9028, 0.5685], ["O", 0.74, 0.3129, 0.7768], ["Y", 0.3267, 0.274, 0.6057], ["O", 0.0143, 0.1174, 0.0237], ["O", 0.6824, 0.1419, 0.2927], ["O", 0.8054, 0.9776, 0.3926], ["O", 0.6463, 0.2502, 0.5188], ["O", 0.3617, 0.5389, 0.2207], ["O", 0.9421, 0.7677, 0.9354], ["O", 0.4806, 0.8498, 0.5725], ["Y", 0.8662, 0.6224, 0.6466], ["O", 0.4668, 0.4358, 0.4578], ["O", 0.4477, 0.0963, 0.5987], ["O", 0.4794, 0.747, 0.8649], ["Y", 0.4141, 0.3439, 0.8824], ["Y", 0.2929, 0.2578, 0.2037], ["Ge", 0.4953, 0.5981, 0.9051], ["O", 0.2724, 0.6792, 0.0459], ["O", 0.1758, 0.161, 0.6006], ["O", 0.8651, 0.5481, 0.8246], ["Y", 0.6081, 0.1415, 0.7203], ["O", 0.2994, 0.6598, 0.4535], ["O", 0.998, 0.8343, 0.7055], ["Y", 0.6316, 0.2276, 0.119]]}, "structure_after_r2scan": {"lattice_angstrom": [[11.451, -0.084, -0.022], [-0.084, 11.222, -0.106], [-0.022, -0.106, 11.608]], "sites_fractional": [["Y", 0.1526, 0.5011, 0.7304], ["O", 0.5474, 0.9713, 0.3678], ["O", 0.7931, 0.2538, 0.0056], ["Y", 0.1674, 0.5071, 0.0873], ["Ge", 0.9524, 0.6187, 0.9262], ["Y", 0.1397, 0.2413, 0.9079], ["O", 0.6805, 0.6097, 0.5809], ["Y", 0.5656, 0.7253, 0.686], ["Ge", 0.3951, 0.069, 0.983], ["O", 0.5663, 0.6763, 0.3789], ["Ge", 0.0517, 0.1061, 0.6504], ["O", 0.0261, 0.9897, 0.5477], ["O", 0.62, 0.5517, 0.8323], ["Ge", 0.3902, 0.666, 0.1356], ["Ge", 0.3744, 0.9577, 0.613], ["Ge", 0.9314, 0.2407, 0.0626], ["Y", 0.5495, 0.8746, 0.0487], ["O", 0.2444, 0.4479, 0.5526], ["Y", 0.1243, 0.9923, 0.1062], ["O", 0.1262, 0.1542, 0.2386], ["O", 0.9917, 0.8496, 0.1835], ["O", 0.457, 0.5686, 0.6435], ["O", 0.415, 0.1507, 0.8612], ["Y", 0.738, 0.4357, 0.9416], ["O", 0.9058, 0.2444, 0.2117], ["O", 0.9227, 0.1919, 0.6359], ["Ge", 0.3706, 0.5383, 0.5247], ["O", 0.7137, 0.4869, 0.3964], ["O", 0.0712, 0.752, 0.4217], ["O", 0.1279, 0.8971, 0.9334], ["O", 0.0307, 0.3566, 0.0319], ["O", 0.6994, 0.9007, 0.1831], ["O", 0.2825, 0.9106, 0.7203], ["O", 0.1213, 0.6378, 0.2333], ["Y", 0.4237, 0.8149, 0.3883], ["O", 0.3735, 0.9163, 0.9793], ["O", 0.7467, 0.8029, 0.72], ["O", 0.8678, 0.5758, 0.0467], ["O", 0.2843, 0.9264, 0.4893], ["Ge", 0.0044, 0.9043, 0.8436], ["O", 0.9479, 0.45, 0.3217], ["O", 0.8386, 0.4238, 0.6048], ["O", 0.7108, 0.8091, 0.9697], ["Y", 0.2765, 0.7758, 0.8746], ["Y", 0.1658, 0.0703, 0.4111], ["O", 0.7328, 0.0577, 0.6078], ["O", 0.27, 0.3511, 0.0286], ["Y", 0.8092, 0.1793, 0.4691], ["O", 0.0061, 0.2218, 0.424], ["Ge", 0.739, 0.8943, 0.8471], ["O", 0.4364, 0.7996, 0.2002], ["O", 0.0982, 0.5766, 0.9168], ["Ge", 0.8116, 0.4907, 0.2714], ["O", 0.5728, 0.3547, 0.9916], ["O", 0.3208, 0.1863, 0.3914], ["Y", 0.1525, 0.79, 0.5958], ["O", 0.8218, 0.7412, 0.4834], ["O", 0.6206, 0.9897, 0.8423], ["O", 0.3698, 0.5402, 0.8908], ["O", 0.2704, 0.1187, 0.0586], ["O", 0.1959, 0.9075, 0.2714], ["O", 0.1544, 0.3867, 0.2694], ["Ge", 0.0952, 0.7861, 0.2775], ["O", 0.0469, 0.5885, 0.5872], ["O", 0.0145, 0.3473, 0.7866], ["O", 0.2497, 0.3326, 0.7742], ["O", 0.4899, 0.2898, 0.2432], ["O", 0.7101, 0.424, 0.1762], ["Y", 0.8319, 0.7657, 0.1164], ["Y", 0.5106, 0.168, 0.401], ["Y", 0.6226, 0.4227, 0.6114], ["Y", 0.5374, 0.475, 0.2857], ["O", 0.8688, 0.9792, 0.8517], ["O", 0.5197, 0.0756, 0.0764], ["Ge", 0.8835, 0.3268, 0.7126], ["Y", 0.1112, 0.5481, 0.4094], ["O", 0.4952, 0.3154, 0.7083], ["Ge", 0.709, 0.6495, 0.4273], ["O", 0.0719, 0.0637, 0.7916], ["Ge", 0.0344, 0.2826, 0.291], ["O", 0.2265, 0.676, 0.7212], ["O", 0.5284, 0.6455, 0.0584], ["O", 0.7897, 0.6482, 0.2705], ["Ge", 0.6892, 0.9868, 0.308], ["Y", 0.8446, 0.9115, 0.5751], ["O", 0.7423, 0.3077, 0.7743], ["Y", 0.3301, 0.274, 0.6099], ["O", 0.0121, 0.1184, 0.0166], ["O", 0.6833, 0.1451, 0.2933], ["O", 0.811, 0.9862, 0.3982], ["O", 0.6391, 0.2545, 0.5158], ["O", 0.3704, 0.5345, 0.2111], ["O", 0.9372, 0.774, 0.9361], ["O", 0.4825, 0.8511, 0.5789], ["Y", 0.8698, 0.6238, 0.6438], ["O", 0.4632, 0.4297, 0.4576], ["O", 0.4434, 0.0981, 0.6005], ["O", 0.4829, 0.7557, 0.8569], ["Y", 0.4158, 0.3512, 0.8845], ["Y", 0.2965, 0.2616, 0.2031], ["Ge", 0.5029, 0.6108, 0.9083], ["O", 0.2699, 0.6845, 0.0497], ["O", 0.1801, 0.1597, 0.5918], ["O", 0.8718, 0.5482, 0.8159], ["Y", 0.6064, 0.1425, 0.7198], ["O", 0.3041, 0.6552, 0.4513], ["O", 0.9962, 0.8205, 0.7102], ["Y", 0.6353, 0.2315, 0.1208]]}, "run_times": ["r²SCAN and HSE06 on the channel's crystal in our DFT code (4 atoms): 11 s on 16 vCPUs (Intel Xeon).", "melt, quench and vibrations of the glass with PET-MAD, 6 runs (108 atoms): 858 to 2,234 s each on 4 vCPUs (AMD EPYC, Intel Xeon).", "r²SCAN relaxation of the glass in our DFT code, 6 runs (108 atoms): 226 to 385 s each on 16 vCPUs (AMD EPYC, Intel Xeon).", "levels of the glass in our DFT code, once with HSE06 and twice with dielectric-dependent PBE0, 6 runs (108 atoms): 315 to 548 s each on 16 vCPUs (AMD EPYC).", "melt and quench of the insulator on the channel with PET-MAD, 10 runs (285 atoms): 666 to 1,454 s each on 16 vCPUs (AMD EPYC, Intel Xeon).", "r²SCAN relaxation of the stack in our DFT code, 10 runs (375 atoms): 498 to 761 s each on 16 vCPUs (AMD EPYC, Intel Xeon)."]}